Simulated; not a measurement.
{"formula": "TaAs", "space_group": "I4_1md", "property": "dilute substitutional solute", "of": {"solute": "Zr"}, "method": {"name": "r²SCAN supercell, relaxed in a fixed cell and corrected for its strain", "program": "our DFT code", "known_error": "In pure non-magnetic metals, plain r²SCAN missed 22 measured heats of solution by 0.13 eV on average and up to 0.5, 32 changes of volume by 0.6 Å³ and up to 3.8, with transition metals' the worst, and 18 bindings with a vacancy by 0.07 eV and up to 0.2, and all three heats at saturation were 0.3 to 0.7 eV too high; no compound was checked."}, "notes": ["One atom of Zr took the place of one of Ta or As in a supercell of 48 atoms that repeats every 9.7 Å, and the atoms were relaxed in the fixed cell. Each of two unlike sites was calculated.", "No site between the atoms was calculated. Each relaxation kept its starting symmetry, so a lower form with less would have been missed. Zero-point motion and the entropy of vibrations are left out.", "The values leave out spin–orbit coupling."], "caution": "Some of these results are doubtful; see the notes after them.", "structure": {"cell": {"a": 3.442, "c": 11.713}, "sites": [["Ta", "4a", 0, 0, 0], ["As", "4a", 0, 0, 0.4174]], "relaxed_in": "r²SCAN", "starting_structure": "a calculated one from the Materials Project"}, "values": {"replaces": "Ta", "heat_of_solution_from_its_element_eV": -1.93, "chemical_potential_of_the_replaced_atom_for_that_heat_from_its_element_eV": -0.93, "heat_of_solution_at_saturation_eV": 0.4, "change_of_volume_Å3_per_solute_atom": 5.3}, "ground_state": {"method": "r²SCAN", "program": "our DFT code", "energy_above_hull_meV_per_atom": 0, "magnetic_order": "none"}, "notes_on_the_results": {"notes": ["Its heat of solution on Ta is −1.93 eV, counted from ω-Zr (space group P6/mmm, lower in r²SCAN than its usual form), so dissolving it gives off heat. That is for the growth of the host that favours the solute most, with a chemical potential, counted from the element at 0 K, of −0.93 eV for Ta, in equilibrium with solid TaAs₂ from the Materials Project. It would be 3.73 eV on As, in the growth that favours each. At saturation the heat on Ta is 0.40 eV, with chemical potentials, counted from the elements at 0 K, of −1.67 eV for Zr and −0.28 eV for Ta, in equilibrium with solid ZrAs from the Materials Project. The higher that is, the less dissolves.", "Relaxing moves the nearest atoms: 6 As by 0.04 Å outwards on average. By the cell's stress and the host's bulk modulus, each atom of Zr would swell the crystal by 5.3 Å³, or 31% of a mean atom's volume. For the fixed cell's strain, 0.01 eV has been taken off its energy there. The Zr has next to no moment.", "Only the neutral solute was calculated. The host's bands only touch or overlap slightly, so the real crystal may have a gap, and a charged solute may then cost less.", "The remaining notes are on the crystal's structure and ground state.", "Only estimates put some other structures of this formula higher, so one may still be lower. They rest partly on a stored DFT result in VASP's r²SCAN, shifted by a fit to the scale of our DFT code's r²SCAN, and partly on a structure that a learned potential relaxed, and DFT didn't.", "The ground state's bands, in r²SCAN, touch or overlap only slightly, and that functional can close a real gap."]}, "run_times": {"this_property": ["Choice of a supercell: 2 s on 16 vCPUs (Intel Xeon).", "Our DFT code, r²SCAN single point, 7 runs: from 14 s (4 atoms, 2,304 k-points) to 3.4 min (48 atoms, 192 k-points) on 16 vCPUs, summing to 9.1 min.", "Our DFT code, r²SCAN relaxation in a fixed cell, 4 runs (48 atoms, 3×3×3 k-mesh): from 41 s (4 steps) to 70 s (9 steps) on 16 vCPUs (AMD EPYC), summing to 3.2 min.", "Together these used 3.3 vCPU-hours.", "Its runs, timed or not, include those on the perfect crystal, but not any shared ones behind its elements' energies and its competing phases."]}}